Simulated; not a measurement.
{"film": "amorphous InGaZnO₄ (cooled at 3 K/ps)", "defect": "one added H", "method": "Plane-wave PAW DFT in VASP 6.6.1, with the potentials In_d, Ga_d_GW, Zn, O and H, at 450 eV, in a periodic amorphous cell of about 72 metal atoms, made self-consistent at the one k-point (¼, ¼, ¼). Each run begins with a rough one in PBEsol, which in a charged cell gives a BRMIX warning, as it starts from neutral atoms. Every run is a single point at a structure that r²SCAN relaxed in our DFT code, in a cell that a learned potential had quenched. A defect's structure is a minimum from a search about one site. It needn't be the lowest there, nor its charge the stable one. The cell has one defect for about 100 O, and a uniform background cancels any charge. Its O are matched to the perfect film's by the least movement, which also names any vacant site, and a distance from the defect is from the nearest of that site and its H. The O K edge is the absorption of X-rays by one O's 1s electron, in the dipole approximation, as the mean of three polarisations. The cell is made self-consistent, without spin, with a whole 1s electron or half of one taken from that O and from the cell, in the meta-GGA r²SCAN or LAK. With that density held, the empty levels are found at four special k-points. A line's energy is its level, plus the cost in total energy of the whole hole in the same functional, plus one constant for each method, which puts crystalline ZnO's highest peak at 537.6 eV, the median of seven published spectra, which span 1.1 eV. Lines are Gaussians, 1 eV wide at half height, and there are no vibrations or excitations of a second electron. Everything is for 528 to 548 eV. The edge is where the cross-section first reaches 0.25 Mb, the mean energy is weighted by it, and a peak is a maximum that stands out by 3% of the highest. An initial-state shift is the depth of r²SCAN's 1s level with no hole, less the mean in the perfect cell. For that, the levels of the half of the atoms that lie furthest from the defect are aligned with the perfect cell's. The O is the hydroxyl's, or at a vacancy the one within 4 Å whose level the vacancy changes most, up or down. It's compared with the O at the same site of the perfect film. A film's spectrum would be the mean over all its O. The initial-state shifts aren't corrected for the charged defect's periodic images or background. In, Ga and Zn count as bonded to O within 2.65, 2.35 and 2.5 Å, and to H within 2.45, 2.2 and 2.25, and H to O within 1.3.", "film's_making": "The film is modelled by 8 cubic, periodic and stoichiometric cells of 168 atoms, with no surface and no hydrogen of their own. A learned potential cooled each from a melt, at 3 K/ps from 1,900 to 700 K, at no pressure. r²SCAN relaxed the cells to zero pressure, though a cube keeps a shear stress of about 1 GPa, and aged them: it put a vacancy (neutral, and +2) or a proton at each O, or a hydride beside each metal atom, relaxed, undid that and relaxed again, and kept any form that was over 0.04 eV lower with no O–O or metal–metal bond. A wider search can still find lower ones. A sputtered or ALD film isn't made so, and its structure may differ.", "known_errors": "At three sites in r²SCAN with a whole hole, a 3×3×3 mesh in place of the four k-points changed the cross-section by 1% on average, and moved the edge and peaks by at most 0.1 eV, though a faint peak can come or go. No larger cell was tried, and no second code has repeated a spectrum.", "lab_check": "Six measured peaks of crystalline β-Ga₂O₃, In₂O₃ and Mg(OH)₂ were compared with our nearest ones. On the scale that we had fixed beforehand, from the highest peaks of ZnO and MgO, r²SCAN's with a whole hole were 1.0 eV off on average, or 30% of the peaks' spacing, which misses our bar of 15%. That matched different peaks of MgO, so after seeing the spectra we set the scale here on ZnO alone. On it the miss is 0.5 eV (15%) with a whole hole in either functional, which is no fresh test. Half a hole does as well on the oxides, but gives no separate first peak in the hydroxide. The heights weren't checked, and we found no measured spectrum of a film like these or of a defect.", "series": "O K edges: added H atoms in amorphous InGaZnO₄ (cooled at 3 K/ps)", "cell": {"name": "cell 5, site 73, from a later search", "atoms_with_no_defect": "In24 Ga24 Zn24 O96", "side_Å": 12.88, "film's_density_g/cm³": 5.88}, "charge": "+1", "hydrogen_is": "a hydroxyl", "atoms_within_4_Å_of_the_defect_or_described_below,_by_their_numbers_in_this_cell,_xyz_in_Å": "H 168: 0.00 0.00 0.00; O 136: -0.47 0.53 0.75; O 85: 0.84 -0.72 -1.00; Zn 65: -1.80 1.48 -0.23; Zn 50: 1.01 1.44 1.63; Zn 67: -1.17 -0.88 2.03; Ga 31: 2.58 -0.27 -0.36; O 98: -2.16 0.20 -1.65; O 141: -0.35 -2.53 1.36; In 6: 0.55 -2.85 -0.46; In 2: -0.57 -0.93 -2.80; O 123: 2.66 0.48 1.37; O 125: 1.00 3.01 0.27; O 144: -1.44 -2.52 -1.62; O 73: -3.04 -0.74 1.32; O 80: -0.30 1.14 -3.24; O 158: -0.06 -0.30 3.54; O 99: 3.02 -1.98 0.20; In 1: 1.74 1.14 -2.99; In 14: -3.28 -1.38 -0.85; O 74: -1.54 2.95 -1.66; O 131: 3.25 0.77 -1.70", "about_this_form": ["The film doesn't go back once this defect is undone, so its changes include a lasting rearrangement."], "O": "atom 136", "is": "a hydroxyl's O", "neighbours_(and_how_many_O_each_metal_has)": "Zn at 1.90 Å (4 O), Zn at 1.95 Å (4 O), Zn at 2.03 Å (5 O); H at 1.032 Å", "from_the_defect_Å": 1.03, "in_the_perfect_film": "Zn at 1.89 Å (5 O), Zn at 1.94 Å (4 O), Zn at 1.99 Å (5 O), Zn at 2.10 Å (5 O)", "moved_from_there_Å": 0.86, "initial-state_shift_in_r²SCAN_eV": 0.6, "of_which_the_change_from_the_perfect_film_eV": 0.97, "absorption_in_the_perfect_film": {"cross-section_in_Mb_at_every_0.5_eV_from_528_eV": {"r²SCAN, whole hole": "0.00 0.00 0.00 0.00 0.00 0.02 0.05 0.10 0.19 0.31 0.46 0.70 0.93 1.15 1.28 1.12 0.88 0.68 0.56 0.52 0.54 0.56 0.57 0.57 0.58 0.60 0.65 0.64 0.61 0.61 0.59 0.48 0.41 0.40 0.38 0.32 0.32 0.34 0.34 0.32 0.33", "r²SCAN, half a hole": "0.00 0.00 0.00 0.00 0.02 0.05 0.09 0.15 0.23 0.30 0.43 0.59 0.75 1.10 1.40 1.31 1.06 0.85 0.72 0.69 0.69 0.68 0.65 0.64 0.65 0.71 0.77 0.76 0.78 0.80 0.69 0.58 0.56 0.54 0.44 0.40 0.42 0.40 0.37 0.36 0.39", "LAK, whole hole": "0.00 0.00 0.00 0.00 0.00 0.02 0.06 0.11 0.21 0.32 0.50 0.74 0.95 1.16 1.22 1.02 0.80 0.63 0.53 0.51 0.52 0.53 0.54 0.53 0.55 0.58 0.63 0.62 0.57 0.58 0.56 0.46 0.40 0.40 0.37 0.32 0.31 0.33 0.33 0.31 0.32"}, "peaks_in_eV_(and_Mb)": {"r²SCAN, whole hole": "534.9 (1.28), 541.2 (0.65)", "r²SCAN, half a hole": "535.1 (1.41), 542.3 (0.81)", "LAK, whole hole": "534.8 (1.23), 541.1 (0.63)"}, "edge_eV": {"r²SCAN, whole hole": 532.25, "r²SCAN, half a hole": 532.18, "LAK, whole hole": 532.19}, "mean_energy_eV": {"r²SCAN, whole hole": 538.81, "r²SCAN, half a hole": 539.07, "LAK, whole hole": 538.75}}, "absorption_with_the_defect": {"cross-section_in_Mb_at_every_0.5_eV_from_528_eV": {"r²SCAN, whole hole": "0.00 0.00 0.00 0.00 0.00 0.00 0.00 0.00 0.01 0.05 0.12 0.23 0.35 0.41 0.44 0.49 0.60 0.77 0.92 1.06 1.18 1.10 1.00 1.03 1.18 1.17 1.12 1.18 1.08 0.79 0.55 0.42 0.35 0.32 0.35 0.40 0.40 0.36 0.33 0.31 0.32", "r²SCAN, half a hole": "0.00 0.00 0.00 0.00 0.00 0.00 0.00 0.01 0.04 0.08 0.14 0.23 0.33 0.41 0.41 0.40 0.47 0.62 0.77 0.95 1.01 0.98 0.91 0.85 0.82 0.84 1.02 1.35 1.67 1.76 1.39 0.86 0.55 0.47 0.52 0.53 0.49 0.44 0.40 0.40 0.40", "LAK, whole hole": "0.00 0.00 0.00 0.00 0.00 0.00 0.00 0.00 0.02 0.05 0.12 0.23 0.34 0.40 0.43 0.49 0.60 0.75 0.90 1.04 1.18 1.11 1.01 1.02 1.15 1.13 1.05 1.12 1.04 0.78 0.55 0.42 0.35 0.32 0.34 0.37 0.38 0.36 0.33 0.31 0.32"}, "peaks_in_eV_(and_Mb)": {"r²SCAN, whole hole": "538.0 (1.18), 540.2 (1.20), 541.5 (1.18), 545.7 (0.40)", "r²SCAN, half a hole": "537.9 (1.01), 542.3 (1.78), 545.3 (0.53)", "LAK, whole hole": "538.1 (1.19), 540.2 (1.17), 541.6 (1.12), 545.8 (0.38)"}, "edge_eV": {"r²SCAN, whole hole": 533.58, "r²SCAN, half a hole": 533.61, "LAK, whole hole": 533.58}, "mean_energy_eV": {"r²SCAN, whole hole": 540.03, "r²SCAN, half a hole": 540.74, "LAK, whole hole": 540.02}}, "change_from_the_perfect_film_eV": {"edge": {"r²SCAN, whole hole": 1.33, "r²SCAN, half a hole": 1.43, "LAK, whole hole": 1.39}, "mean energy": {"r²SCAN, whole hole": 1.22, "r²SCAN, half a hole": 1.67, "LAK, whole hole": 1.27}}, "run_times": ["r²SCAN ground state, with core levels and field gradients, in VASP, 2 runs (168 to 169 atoms): 573 to 863 s each on 16 vCPUs (AMD EPYC).", "r²SCAN single point with a core hole, and its absorption at that density, in VASP, 2 runs (168 to 169 atoms): 2,215 to 2,275 s each on 16 vCPUs (AMD EPYC).", "r²SCAN single point with half a core hole, and its absorption at that density, in VASP, 2 runs (168 to 169 atoms): 2,056 to 2,194 s each on 16 vCPUs (AMD EPYC, Intel Xeon).", "LAK single point with a core hole, and its absorption at that density, in VASP, 2 runs (168 to 169 atoms): 2,201 to 2,432 s each on 16 vCPUs (AMD EPYC, Intel Xeon).", "LAK ground state, with core levels and field gradients, in VASP, 2 runs (168 to 169 atoms): 623 to 1,425 s each on 16 vCPUs (Intel Xeon)."]}